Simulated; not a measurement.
{"formula": "TeO2", "space_group": "P-1", "property": "spin–orbit splittings at the band edges", "method": {"name": "r²SCAN with spin–orbit coupling", "program": "dft", "known_error": "In our tests on 11 semiconductors with no atom heavier than tellurium, r²SCAN's split-off energies were typically 5% under the measured ones (in Carrier and Wei, arXiv:cond-mat/0403409), while its gaps are usually too narrow, and its spin splittings have had only one test against measurement (Sakano et al., arXiv:1205.3005)."}, "notes": ["The bands, and so the gap, were made self-consistent with spin–orbit coupling, with no atom moved.", "The crystal has an inversion, which with time reversal keeps every level twofold, so no band's spins are split.", "Coordinates of k are in the reciprocal axes of the conventional cell.", "The remaining notes are on the crystal's structure and ground state.", "The gap in r²SCAN+rVV10 is typically 20 to 30% too narrow, by our tests."], "values": {"r²SCAN_gap_without_the_coupling_eV": 3.05, "r²SCAN_gap_with_the_coupling_eV": 3.01, "valence_top_at": "near k = (0.31, 0.35, −0.27)", "conduction_bottom_at": "near k = (0.12, 0.32, 0.03)", "valence_spin_splitting_meV": 0, "valence_spin_splitting_coefficient_α_eV_Å": 0, "conduction_spin_splitting_meV": 0, "conduction_spin_splitting_coefficient_α_eV_Å": 0}, "measured": ["Measured on TeO2 (P41212): band gap 3.58 eV (powder, 295 K, diffuse reflectance).", "Measured on TeO2 (amorphous): optical gap 3.79 eV (bulk glass).", "Measured on TeO2 (amorphous): optical gap 3.44 eV."], "structure": {"cell": {"a": 5.586, "b": 6.968, "c": 7.85, "alpha": 107.04, "beta": 93.3, "gamma": 109.71}, "sites": [["Te", "2i", 0.034, 0.0363, 0.2492], ["Te", "2i", 0.2563, 0.6741, 0.9727], ["Te", "2i", 0.3824, 0.6327, 0.4132], ["O", "2i", 0.0251, 0.3487, 0.8869], ["O", "2i", 0.0905, 0.332, 0.2644], ["O", "2i", 0.2585, 0.0039, 0.0766], ["O", "2i", 0.2809, 0.0891, 0.4495], ["O", "2i", 0.382, 0.5144, 0.629], ["O", "2i", 0.4724, 0.6759, 0.1706]], "relaxed_in": "r²SCAN+rVV10", "starting_structure": "a calculated one from the Materials Project"}, "ground_state": {"method": "r²SCAN+rVV10", "program": "dft", "energy_above_hull_meV_per_atom": 31, "magnetic_order": "none"}, "notes_on_the_results": {"notes": ["Without the coupling, neither edge is a threefold level that lies clear of the other bands, so no split-off energy is given.", "The remaining notes are on the crystal's structure and ground state.", "The crystal lies 31 meV per atom above another structure of this formula, a measured one (COD 1530871) in space group P4_32_12, whose strongest bonds, judged by their lengths, form a three-dimensional network."]}, "run_times": {"this_property": ["r²SCAN single point (18 atoms, 48 k-points): 16 s on 4 vCPUs (AMD EPYC).", "r²SCAN single point (18 atoms, 140 k-points): 22 s on 16 vCPUs (Intel Xeon).", "r²SCAN single point with band energies, 3 runs (18 atoms, 48 k-points): from 8 s (bands at 45 k-points) to 14 s (bands at 156 k-points) on 16 vCPUs (AMD EPYC), summing to 34 s.", "r²SCAN+SOC single point with band energies (18 atoms, 48 k-points, with a search for the band edges over many further k-points): 22 s on 16 vCPUs (AMD EPYC).", "Together these used 22 vCPU-minutes."]}}